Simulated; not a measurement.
{"formula": "HfPd3", "space_group": "P6_3/mmc", "property": "relaxed structure and ground state", "method": {"name": "HSEsol", "program": "dft", "in_general": "The crystal is relaxed with density functional theory in a plane-wave PAW code, using HSEsol, a hybrid of PBEsol with a quarter of exact exchange at short range, with spin. DFT starts from a learned potential's guess (PET-MAD or PET-OMat) where that lies near the starting structure, and from the starting structure too where the guess goes far. A few collinear magnetic orders are tried wherever a moment survives, and the relaxation keeps the starting symmetry unless such an order lowers it. All this is at 0 K, for perfectly ordered crystals, without zero-point energy, spin–orbit coupling, a Hubbard U or long-range dispersion forces. Here r²SCAN relaxes each crystal first and searches its magnetic orders. HSEsol then relaxes it again on a coarser k-mesh, and its energy is corrected to the usual mesh by the change that r²SCAN shows between the two. In HSE06, where we tested it, that leaves an error of about 2 meV per atom in an insulator, and up to 20 in a metal. Where both functionals give a crystal no moments and a gap of over 0.15 eV, and r²SCAN shows that the coarser mesh displaces its structure, that is corrected in the same way.", "caveats": ["HSEsol keeps HSE06's screening length, which HSE06's authors chose partly by its agreement with 13 solids' measured band gaps."]}, "notes": ["HSEsol began from r²SCAN's result, and ran on a coarser k-mesh. Its energy is corrected to the usual mesh by the change that r²SCAN shows between the two, which in a metal leaves it uncertain by 5 to 20 meV per atom."], "structure": {"cell": {"a": 5.569, "c": 9.143}, "sites": [["Hf", "2a", 0, 0, 0], ["Hf", "2c", "1/3", "2/3", 0.25], ["Pd", "6g", 0.5, 0, 0], ["Pd", "6h", 0.8307, 0.6614, 0.25]], "relaxed_in": "HSEsol", "starting_structure": "a measured one from the Crystallography Open Database", "before_relaxation": {"space_group": "P6_3/mmc", "cell": {"a": 5.595, "c": 9.192}, "sites": [["Hf", "2a", 0, 0, 0], ["Hf", "2c", "1/3", "2/3", 0.25], ["Pd", "6g", 0.5, 0, 0], ["Pd", "6h", 0.833, 0.666, 0.25]]}}, "values": {"volume_Å3_per_atom": 15.35, "density_g_per_cm3": 13.46, "formation_energy_eV_per_atom": -1.035, "band_gap_eV": 0.0, "magnetic_order": "none"}, "measured": ["Measured at an unlisted temperature: a = 5.595 Å and c = 9.192 Å (Transactions of the Metallurgical Society of AIME 215, 976, 1959; COD 1523506). The relaxed volume is 1.5% smaller. In the measured cell, the relaxed fractional coordinates put every atom within 0.03 Å of its measured place."], "notes_on_the_results": {"notes": ["Relaxed HfPd₃: space group P6_3/mmc, 16 atoms in the primitive cell, 15.35 Å³ per atom, 13.46 g/cm³", "Neighbours: Hf1 has 12 Pd (6 at 2.78 and 6 at 2.81 Å) [cuboctahedron]. Hf2 has 12 Pd (6 at 2.78 and 6 at 2.79 Å) [anticuboctahedron]. Pd1 has 8 Pd (4 at 2.78 and 4 at 2.79 Å) and 4 Hf (2 at 2.78 and 2 at 2.79 Å) [cuboctahedron]. Pd2 has 8 Pd (2 at 2.74, 4 at 2.79 and 2 at 2.83 Å) and 4 Hf (2 at 2.78 and 2 at 2.81 Å) [anticuboctahedron]. The shortest Hf–Hf distance is 3.94 Å.", "Formation energy: −1.035 eV per atom, from hcp Hf (space group P6_3/mmc) and fcc Pd (space group Fm-3m, ferromagnetic in the lowest state that our search found in HSEsol, unlike the real metal).", "Magnetism: no moments. No lower state with moments came from a search in r²SCAN, or from a start with high spins in HSEsol.", "r²SCAN had relaxed the crystal to 15.78 Å³ per atom.", "Band gap (HSEsol): none, so it is a metal."]}, "run_times": {"this_calculation": ["r²SCAN single point, 7 runs (16 atoms): from 11 s (75 k-points) to 33 s (486 k-points) on 4 vCPUs, summing to 2.6 min.", "r²SCAN relaxation (16 atoms, 196 k-points, 5 steps): 11 s on 16 vCPUs (AMD EPYC).", "HSEsol single point, 3 runs (16 atoms, 75 k-points): from 76 s to 2.9 min (spin-polarised) on 32 vCPUs (Intel Xeon), summing to 6.8 min.", "HSEsol relaxation (16 atoms, 75 k-points, 5 steps): 2.6 min on 32 vCPUs (AMD EPYC).", "Together these used 5.3 vCPU-hours."]}}